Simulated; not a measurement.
{"material": "amorphous SiO₂/largely crystalline HfO₂ with an oxide layer of 50% Ca and 50% Nb, at 3.6×10¹⁴ cations/cm²", "family": "thinner and thicker dipole layers between amorphous silica and largely crystalline hafnia", "design": {"dopant": "Ca", "codopant": "Nb", "share": 50, "cations": 4}, "added_cations_1e14_per_cm2": {"Ca": 1.81, "Nb": 1.81}, "method": "Learned potentials made this structure. NEP89 quenched the two films, and PET-MAD relaxed them, and then, with every mass set to 25 u, melted the middle of the stack at 5000 K, held it at 3200 K for 4.5 ps, cooled it to 1400 K in 9 ps and then to 100 K, and relaxed it. r²SCAN at 500 eV (PAW, Γ point, dipole correction) then relaxed it for up to 12 steps, towards 0.12 eV/Å. Atoms tagged 0 stayed where the potentials put them, and those tagged 2 moved as one body. The undoped stacks' and crystalline oxides' values were calculated beforehand in the DFT code, with the same PAW files. A threshold shift is the vacuum step of a blank, which is the same stack with a layer of HfO₂, less this stack's. The blank's layer has as many cations as this one. What HSE06 adds to the blank is taken from a blank with eight. No cell was tested for whether bonds still join the silica to the hafnia.", "check_against_measurements": "At this dose the method failed its check. With La, Al and Y, mean shifts from the blank were 0.165 V off, where predicting no shift gives 0.166, though the three came out in the measured order. From the stack with no layer, which wasn't the check's zero, they were 0.05 V off. The measured values were interpolated or scaled from other doses, and the other elements and quantities are unchecked at this one. No measured shift was compared for Ca. No measured shift was compared for Nb.", "limits": "There is no silicon channel, gate metal or fixed charge, and the layer was put at the interface by hand. The potentials have no explicit long-range electrostatics. PET-MAD's energies favour large dipoles more than r²SCAN's do, so it probably exaggerates differences between layers. The slab's free faces can set its gap. The melt's height is fixed by an assumed volume for each oxide, which the added thickness mostly repeats.", "note": "This is one small glass. Its step scatters from glass to glass by 0.6 to 1.2 V, depending on the layer, so only the mean of many is a prediction. A state's shares are as the DFT code divides it among the atoms, and another division would give other shares.", "zero_of_the_shifts": "The blank only adds HfO₂ to HfO₂, which should shift nothing, yet its vacuum step lies 0.21 ± 0.05 V from that of the stack with no layer, for an unknown cause. So the zero of these shifts is unsure by about that much, and those from the blank were mostly more negative than the measured ones.", "threshold_shift_of_all_cells_V": {"mean": -0.224, "standard_error": 0.067, "cells": 128, "mean_from_the_stack_with_no_layer": -0.011}, "r2SCAN": {"vacuum_step_hafnia_less_silica_eV": -0.811, "slab_gap_eV": 3.815, "highest_filled_state_shares": {"Si": 0.0, "O": 0.95, "Hf": 0.04, "Nb": 0.0, "Ca": 0.0}, "lowest_empty_state_shares": {"Si": 0.01, "O": 0.33, "Hf": 0.1, "Nb": 0.56, "Ca": 0.01}, "threshold_shift_V": -1.128, "largest_force_left_eV_per_angstrom": 0.056, "dopants": {"Ca": {"effective_coordination_number": 5.81, "oxygen_bond_angstrom": 2.362, "share_of_its_oxygens_on_Si": 0.45, "share_of_its_oxygens_on_Hf": 0.64}, "Nb": {"effective_coordination_number": 4.54, "oxygen_bond_angstrom": 1.904, "share_of_its_oxygens_on_Si": 0.3, "share_of_its_oxygens_on_Hf": 0.6}}, "Si_O_Si_bridges": 42, "oxygens_on_one_Si": 12, "O_O_bonds": 0}, "structure_from_the_learned_potentials": {"cell_angstrom": [10.5, 10.5, 28.0], "elements": "Si O O Si O O O O O O O O O O Si O O O O Si O Si O Si O O O Si O O Si O Si Si O O O O O Si O O Si Si Si Si Si O O O O O O Si Si O O O Si Si Si Si O O O O O O Si Si O O O O O Hf O O Hf Hf O O O Hf Hf O Hf O Hf O O Hf O O O O O O O O O O Hf Hf O Hf O Hf Hf Hf O O Hf O O O O O O O O Hf O O O O O O Hf O O Hf O Hf Hf O Hf O Hf Hf Hf O O O Nb O Ca Ca O O O O Nb O O", "tags": "01100000110010110111111101010010011001101110101111100110110000110000011012222112121222122211122222122121112111112111221112112121122211112221212211111111111", "positions_angstrom": [[5.218, 5.362, 8.055], [2.256, 7.287, 12.137], [8.377, 3.809, 9.387], [4.324, 3.213, 6.166], [1.137, 1.319, 5.982], [6.629, 0.207, 6.184], [0.399, 10.289, 8.136], [4.559, 6.758, 7.496], [0.519, 4.245, 9.621], [3.428, 1.572, 12.553], [2.836, 3.386, 5.524], [2.194, 7.564, 6.712], [0.922, 8.542, 10.101], [7.838, 1.337, 8.301], [0.98, 2.727, 9.291], [9.411, 6.176, 10.068], [4.456, 1.588, 6.294], [8.843, 9.137, 9.648], [1.833, 5.036, 13.45], [7.918, 1.958, 16.794], [5.319, 5.28, 9.674], [4.619, 9.7, 9.463], [4.116, 9.645, 13.485], [6.894, 2.395, 12.171], [0.028, 6.51, 5.563], [5.802, 7.03, 17.112], [10.154, 7.907, 7.717], [0.998, 8.27, 11.705], [5.563, 3.87, 5.29], [4.366, 4.037, 7.588], [3.418, 1.687, 10.922], [4.326, 9.26, 6.343], [7.028, 4.199, 5.992], [9.579, 4.882, 9.168], [10.111, 7.564, 12.152], [3.38, 8.829, 8.708], [7.637, 2.713, 6.2], [5.98, 9.003, 10.067], [5.976, 1.148, 12.823], [1.472, 2.885, 6.26], [4.221, 2.985, 10.408], [7.598, 7.409, 11.313], [7.536, 8.908, 10.676], [0.607, 7.782, 6.393], [2.964, 6.044, 12.921], [0.201, 0.11, 6.514], [8.959, 6.565, 11.578], [6.121, 3.789, 11.859], [1.894, 0.19, 14.935], [9.698, 0.318, 13.703], [0.507, 8.202, 14.956], [1.792, 2.91, 7.852], [9.182, 0.542, 6.203], [4.906, 4.367, 10.957], [8.469, 2.196, 9.504], [9.522, 5.233, 7.613], [7.605, 1.834, 10.818], [3.884, 0.212, 10.486], [10.381, 8.952, 8.949], [7.81, 1.194, 6.699], [5.103, 0.162, 6.736], [3.623, 8.076, 7.282], [10.078, 1.888, 9.472], [7.707, 9.898, 11.946], [5.194, 0.178, 8.344], [0.514, 9.245, 5.679], [6.644, 5.122, 7.287], [0.252, 3.848, 5.787], [9.777, 5.136, 6.026], [4.513, 0.696, 13.527], [1.875, 2.012, 10.473], [8.309, 4.967, 5.304], [8.752, 6.39, 17.456], [5.434, 8.567, 20.886], [5.435, 5.848, 20.701], [1.937, 7.103, 22.283], [1.936, 5.849, 20.701], [3.574, 4.34, 19.126], [3.975, 6.434, 16.32], [5.432, 1.847, 22.274], [1.288, 2.773, 16.805], [3.682, 0.554, 22.639], [2.92, 8.337, 16.338], [7.183, 9.685, 21.172], [0.184, 4.44, 21.189], [1.931, 3.322, 20.893], [9.284, 7.307, 15.535], [7.181, 2.995, 22.709], [8.931, 1.847, 22.277], [8.934, 3.326, 20.896], [7.187, 8.403, 19.107], [5.199, 3.255, 18.378], [6.867, 4.574, 18.902], [7.183, 8.249, 22.705], [1.927, 0.599, 20.688], [8.938, 5.854, 20.707], [8.931, 0.6, 20.688], [1.936, 8.569, 20.885], [0.174, 9.399, 19.11], [0.182, 2.994, 22.71], [5.432, 0.596, 20.687], [7.962, 2.634, 13.324], [3.684, 4.437, 21.181], [9.194, 7.945, 18.703], [1.654, 0.293, 17.574], [1.869, 5.379, 18.541], [3.686, 8.251, 22.704], [2.053, 8.787, 18.223], [0.599, 1.975, 18.413], [2.958, 1.489, 16.191], [3.983, 5.274, 11.931], [10.242, 5.434, 15.227], [5.435, 7.101, 22.284], [2.274, 5.277, 16.508], [3.883, 9.158, 19.063], [3.883, 1.918, 17.846], [7.181, 0.553, 22.644], [3.687, 5.806, 22.656], [5.117, 4.582, 16.77], [3.469, 6.804, 18.31], [2.67, 2.919, 14.751], [3.685, 9.686, 21.168], [7.851, 0.849, 15.59], [10.456, 3.052, 14.332], [7.185, 5.806, 22.662], [0.45, 3.985, 19.016], [8.935, 8.572, 20.894], [8.024, 3.508, 16.176], [7.124, 5.285, 17.012], [5.434, 3.322, 20.89], [0.192, 5.807, 22.664], [1.931, 1.847, 22.276], [8.816, 5.31, 12.545], [5.305, 7.639, 18.991], [2.362, 8.847, 14.335], [8.11, 8.723, 14.468], [0.186, 9.688, 21.17], [0.179, 0.553, 22.645], [8.937, 7.104, 22.29], [8.744, 4.297, 14.269], [7.184, 4.44, 21.187], [7.695, 5.878, 15.086], [3.682, 2.995, 22.705], [0.189, 8.25, 22.703], [7.979, 10.408, 13.798], [3.599, 6.763, 14.266], [10.301, 10.43, 15.951], [1.101, 1.343, 13.088], [9.227, 8.783, 16.944], [9.387, 1.608, 17.544], [1.371, 9.576, 12.545], [6.694, 1.992, 17.806], [1.312, 4.144, 15.074], [4.59, 1.148, 15.057], [0.806, 7.1, 18.388]]}, "structure_after_r2SCAN": {"cell_angstrom": [10.5, 10.5, 28.0], "elements": "Si O O Si O O O O O O O O O O Si O O O O Si O Si O Si O O O Si O O Si O Si Si O O O O O Si O O Si Si Si Si Si O O O O O O Si Si O O O Si Si Si Si O O O O O O Si Si O O O O O Hf O O Hf Hf O O O Hf Hf O Hf O Hf O O Hf O O O O O O O O O O Hf Hf O Hf O Hf Hf Hf O O Hf O O O O O O O O Hf O O O O O O Hf O O Hf O Hf Hf O Hf O Hf Hf Hf O O O Nb O Ca Ca O O O O Nb O O", "tags": "01100000110010110111111101010010011001101110101111100110110000110000011012222112121222122211122222122121112111112111221112112121122211112221212211111111111", "positions_angstrom": [[5.218, 5.362, 8.055], [2.326, 7.401, 12.051], [8.392, 3.832, 9.38], [4.324, 3.213, 6.166], [1.137, 1.319, 5.982], [6.629, 0.207, 6.184], [0.399, 10.289, 8.136], [4.559, 6.758, 7.496], [0.529, 4.269, 9.628], [3.448, 1.673, 12.519], [2.836, 3.386, 5.524], [2.194, 7.564, 6.712], [0.953, 8.525, 10.047], [7.838, 1.337, 8.301], [0.984, 2.755, 9.283], [9.439, 6.24, 10.008], [4.456, 1.588, 6.294], [8.854, 9.155, 9.646], [1.847, 5.172, 13.317], [7.957, 2.119, 16.707], [5.357, 5.313, 9.655], [4.614, 9.705, 9.464], [4.173, 9.741, 13.354], [6.945, 2.481, 12.148], [0.028, 6.51, 5.563], [5.873, 7.239, 16.955], [10.154, 7.907, 7.717], [1.025, 8.323, 11.653], [5.563, 3.87, 5.29], [4.366, 4.037, 7.588], [3.447, 1.738, 10.891], [4.326, 9.26, 6.343], [7.028, 4.199, 5.992], [9.591, 4.908, 9.168], [10.147, 7.606, 12.119], [3.38, 8.829, 8.708], [7.637, 2.713, 6.2], [5.974, 8.999, 10.05], [6.01, 1.247, 12.767], [1.472, 2.885, 6.26], [4.251, 3.033, 10.372], [7.621, 7.433, 11.3], [7.531, 8.928, 10.662], [0.607, 7.782, 6.393], [3.014, 6.154, 12.84], [0.201, 0.11, 6.514], [8.998, 6.612, 11.526], [6.162, 3.856, 11.818], [1.934, 0.404, 14.755], [9.68, 0.396, 13.591], [0.582, 8.334, 14.808], [1.792, 2.91, 7.852], [9.182, 0.542, 6.203], [4.934, 4.412, 10.936], [8.483, 2.218, 9.485], [9.522, 5.233, 7.613], [7.66, 1.874, 10.82], [3.893, 0.257, 10.463], [10.381, 8.952, 8.949], [7.81, 1.194, 6.699], [5.103, 0.162, 6.736], [3.623, 8.076, 7.282], [10.093, 1.908, 9.449], [7.672, 9.944, 11.901], [5.194, 0.178, 8.344], [0.514, 9.245, 5.679], [6.644, 5.122, 7.287], [0.252, 3.848, 5.787], [9.777, 5.136, 6.026], [4.552, 0.789, 13.45], [1.895, 2.052, 10.455], [8.309, 4.967, 5.304], [8.788, 6.626, 17.334], [5.48, 8.897, 20.675], [5.482, 6.178, 20.491], [1.984, 7.432, 22.073], [1.983, 6.179, 20.491], [3.634, 4.632, 18.935], [4.055, 6.596, 16.185], [5.478, 2.177, 22.064], [1.274, 2.927, 16.604], [3.729, 0.884, 22.429], [2.985, 8.568, 16.183], [7.23, 10.015, 20.961], [0.231, 4.77, 20.978], [1.978, 3.652, 20.682], [9.374, 7.46, 15.417], [7.227, 3.324, 22.498], [8.977, 2.177, 22.067], [8.98, 3.655, 20.686], [7.235, 8.741, 18.9], [5.247, 3.486, 18.267], [6.939, 4.795, 18.748], [7.229, 8.579, 22.495], [1.974, 0.928, 20.478], [8.984, 6.183, 20.497], [8.977, 0.93, 20.478], [1.982, 8.899, 20.674], [0.215, 9.687, 18.915], [0.228, 3.324, 22.5], [5.479, 0.926, 20.477], [8.003, 2.727, 13.3], [3.73, 4.767, 20.971], [9.242, 8.222, 18.534], [1.721, 0.518, 17.406], [1.913, 5.655, 18.357], [3.732, 8.58, 22.494], [2.109, 9.029, 18.048], [0.659, 2.198, 18.275], [3.031, 1.689, 16.06], [4.021, 5.347, 11.87], [10.333, 5.546, 15.152], [5.481, 7.431, 22.074], [2.339, 5.486, 16.373], [3.934, 9.473, 18.851], [3.885, 2.197, 17.726], [7.227, 0.882, 22.434], [3.734, 6.136, 22.446], [5.198, 4.788, 16.626], [3.523, 7.082, 18.15], [2.945, 3.255, 14.76], [3.731, 10.015, 20.957], [7.905, 0.983, 15.525], [10.581, 3.157, 14.153], [7.231, 6.136, 22.451], [0.521, 4.228, 18.802], [8.981, 8.902, 20.683], [8.081, 3.659, 16.073], [7.193, 5.489, 16.861], [5.481, 3.651, 20.679], [0.238, 6.136, 22.454], [1.977, 2.177, 22.066], [8.884, 5.314, 12.432], [5.361, 7.971, 18.781], [2.409, 9.029, 14.232], [8.108, 8.811, 14.402], [0.232, 10.017, 20.959], [0.226, 0.882, 22.434], [8.983, 7.434, 22.079], [8.847, 4.386, 14.194], [7.23, 4.769, 20.976], [7.814, 6.012, 14.947], [3.728, 3.325, 22.495], [0.235, 8.58, 22.493], [7.967, 10.489, 13.743], [3.68, 6.87, 14.157], [10.346, 10.687, 15.829], [1.033, 1.394, 12.857], [9.322, 8.994, 16.759], [9.423, 1.798, 17.461], [1.37, 9.676, 12.418], [6.712, 2.182, 17.695], [1.395, 4.268, 14.959], [4.647, 1.203, 14.988], [0.838, 7.363, 18.197]]}, "run_times": ["melt and quench of 2 cells with the learned potential PET-MAD, 64 runs (155 atoms): 2,238 to 5,243 s each on 4 vCPUs (AMD EPYC, Intel Xeon).", "r²SCAN relaxation, 128 runs (155 atoms): 98 to 640 s each on 16 vCPUs (AMD EPYC, Intel Xeon).", "HSE06 single point, 4 runs (155 atoms): 400 to 647 s each on 16 vCPUs (AMD EPYC)."]}